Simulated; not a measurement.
{"defect": "a dangling bond on Si, backed by three N", "passivant": "H", "place": "5.1 Å into the amorphous Si₃N₄ from interface 2, the N face, (000-1), of Al₀.₂₅Ga₀.₇₅N under Si₃N₄", "stack": "Si₃N₄ on the polar faces of Al₀.₂₅Ga₀.₇₅N", "series": ["one dangling bond's passivants (at H166, a dangling bond on Si, backed by three N) in a stack of Si₃N₄ on the polar faces of Al₀.₂₅Ga₀.₇₅N, by the passivant", "H on the dangling bonds in a stack of Si₃N₄ on the polar faces of Al₀.₂₅Ga₀.₇₅N", "H, at the dangling bond that H166 leaves in a stack of Si₃N₄ on the polar faces of Al₀.₂₅Ga₀.₇₅N, and in stacks of the same bonding, by the channel's share of Al"], "model": "The clean cell has 292 atoms and is 11.5 × 11.5 Å in the plane. It repeats 12 Å of Al₀.₂₅Ga₀.₇₅N and 11 Å of amorphous Si₃N₄, with no vacuum. In the plane the Al₀.₂₅Ga₀.₇₅N has r²SCAN's lattice constant of GaN (a = 3.184 Å). About a quarter of each plane's cations are Al, at random, but its band edges are an ordered alloy's. The film is one small network of about 3.0 g/cm³, which stands in for the glass. 10% of its atoms are H, which its band edges and permittivity leave out. Interface 1 has ten Ga–N and three Al–N bonds to the film. Interface 2 has seven N–Si bonds to the film, with three threefold N atoms left unbonded to it. Both faces' bonding was chosen by counting electrons, to fill every bond and to offset the crystal's polarisation. In r²SCAN the highest filled level, which lies mostly on N in the film, is 0.5 eV over the channel's valence edge. The cell has one twofold N atom, five fourfold N atoms and one fivefold Si atom. The cell has the bonds of a model of Si₃N₄ on the polar faces of GaN. That is one of 48 networks that were annealed by switching bonds under a model of springs, with 21 H atoms on chosen sorts of site. The learned potential PET-MAD relaxed the lowest, and r²SCAN chose among eight for a low energy, a clean gap, a small field in the channel and a usual density. The cell was aged until 47 anneals and pushes with PET-MAD proposed nothing that r²SCAN put 0.01 eV lower. r²SCAN then relaxed its atoms and its period. A real interface has many local structures, and this is only one.", "method": "Plane-wave PAW DFT in our DFT code, with waves that fade out about a cutoff of 510 eV and end at 561, the one k-point (¼, ¼, ¼) and 0.01 eV of Gaussian smearing. The meta-GGA r²SCAN and the screened hybrid HSE06 each relaxed all the atoms, at a fixed lattice. The learned potential PET-MAD, which knows no charge, relaxed 12 starts of the bare defect and 13 with the passivant, and proposed their forms. Rough neutral single points, and then the relaxed states' orbitals, suggested which charges could be stable with the Fermi level between about 0.5 and 5.2 eV on HSE06's scale below. No charge past ±4 was tried, nor past ±2 in a cell that differs from the clean one only by an O atom or an added H. r²SCAN relaxed the likeliest forms, and any that were built by rule, with the charge +1, 0 or −1 when bare and 0 with the passivant. In each charge that the passivated one held, it also relaxed any new form among the lowest two that another learned potential found from those forms and 32 or more distortions. A state of the lone interstitial had counted only by a dangling bond that the defect had made further out, so its charge and those beside it then had two more rounds of the search from distortions. HSE06 relaxed the lowest of them, and further starts. Each charge's lowest state was then solved again with a free spin and a search for lower electronic states. A charge counts only if it stays at the defect, and its periodic images are removed by this study's own solution of Komsa and Pasquarello's model for layered dielectrics. The single points are only of the charges that HSE06 holds. So small a cell can't show a shallow level. A layer's band edges are calculated apart, in the same functional on a k-mesh, and lined up by the potential at its inner atoms. They are the bulk material's, and lack a thin layer's confinement, though a monolayer's are those of the lone sheet. A crystal's have r²SCAN's shift from spin–orbit coupling, which nothing else has, and a glass's lie in the tails of its bands. No energy has vibrations or temperature.", "known_errors": "Against 10 measured activation energies of H₂'s reaction with dangling bonds and of the H's loss, with zero-point terms, HSE06 was 0.35 eV off on average (16% of their size). That missed our marks, but beat predicting no change between like cases. The others' mean misses were: HISS 0.36 eV (17%), r²SCAN 0.39 eV (18%). At the Si and Ge of a channel, its barriers counted from H₂ in the gas were on average 0.33 eV too low (21%), and its energies to free an H atom 0.48 eV too high (18%). Some of the measured barriers count from H₂ dissolved in the oxide, which could move that first error by 0.1 eV (6%) either way. Those are all in Si, SiGe, SiC or SiO₂, and no other material's, passivant's or step's energy was checked. r²SCAN's anharmonic X–H stretches were on average 2.6% from 12 measured ones, some of them on free surfaces. That failed our check, as it did no better between like cases than predicting no change. Against 10 measured levels of dangling bonds at Si and SiC under SiO₂, HSE06 was 0.58 eV off on average (28% of the gap). That failed our check, as it did no better between like cases than predicting no change. On Si its +1/0 levels were on average 0.31 eV too low (28%), and its 0/−1 levels 0.13 eV too high (12%). On SiC those of a C adatom over a second-layer C, which may not be the measured centre, were 2.01 eV too high (62%). On the hollow site, which was tried afterwards, its +1/0 level was 0.43 eV too low (13%), and its 0/−1 level 0.92 eV too high (28%). Against 46 measured levels of main-group defects in bulk crystals, placed in the middle of such stacks' channels, HSE06 gave a value for 43, and was 0.13 eV off on average (7% of the gap). That missed our marks, but beat predicting no change between like cases. Against 24 measured levels of transition metals placed likewise, HSE06 was 0.18 eV off on average (13% of the gap). That passed our check. Against 9 measured levels in insulators, which are less surely assigned, HSE06 gave a value for 7, and was 0.54 eV off on average (8% of the insulator's calculated gap), mostly too low. That missed our marks, but beat predicting no change between like cases. Against 36 measured valence offsets at insulators, HSE06 was 0.73 eV off on average (36% of their size), mostly too low. That missed our marks, but beat predicting no change between like cases. HSE06's isotropic hyperfine couplings were a median of 22% from 9 measured ones. That missed our marks, but beat predicting no change between like cases. This stack's HSE06 barrier for holes from Al₀.₂₅Ga₀.₇₅N into amorphous Si₃N₄, at its (0001) face, is 0.83 eV (19% of the latter layer's calculated gap) under one laboratory's measurement. This stack's HSE06 barrier for electrons from Al₀.₂₅Ga₀.₇₅N into amorphous Si₃N₄, at its (0001) face, is 0.70 eV (94%) over one laboratory's measurement. At the nitride's K centre (a dangling bond on Si with three N behind it), HSE06 had the neutral's spin on that Si, as measured, at 6 of 6 sites, and the measured negative U at 2 of 6 sites (with no value at 1). The mean of its two levels was 1.22 eV too low (27% of the gap). This is no independent check. A 4×4 k-mesh moved r²SCAN's formation energies of seven defects by up to 0.03 eV (about 1%) in a stack on Si that is 12 Å wide, and a Si vacancy's by 0.18 eV (about 5%) in one of 11 Å. The search for forms had one round unless the method says two, and it can miss a lower one, above all in a glass. After one round, a harder search put some charge over 0.1 eV lower in r²SCAN in 18 of 70 random defects, by 0.55 eV on average (19% of those formation energies) and up to 1.3. After two, a third round did so in 8 of 50 others, by 0.47 eV on average (23% of those formation energies) and up to 1.0. A state with fewer than two unpaired electrons had our DFT code's light search for lower electronic states, and its standard one lowered none of 180 such states. In 139 defects, VASP's r²SCAN levels on the same structures differed by 0.02 eV on average (0.8% of the first layer's HSE06 gap). In 73 cases drawn at random, a wider search from another seed found a passivated form over 0.1 eV lower in r²SCAN for 21, by up to 3.44 eV (74% of its binding energy). In 69 cases, VASP's r²SCAN binding energy on the same structures differed by 0.03 eV on average (0.5%).", "notes": ["The passivated site is the clean stack's own, which was built round this H.", "In each charge the search preferred forms in which the passivant stays as a cap on that atom. One with other bonds can be lower.", "At the valence edge the capped site is only metastable, as HSE06 puts it 2.43 eV over the bare defect and a separate proton. The energies given are the capped site's, and no form with the H as a proton beside the bare defect is counted.", "The lone interstitial: In HSE06's charge +1 it brings the new bond N245–H293. In HSE06's charge −1 it brings the new bonds H164–N175 and Si224–H293. In HSE06's charge 0 the defect's rebonding has left Si196 short of a bond, about 7 Å away and 0.7 Å into the amorphous Si₃N₄ from interface 2, the N face, (000-1), of Al₀.₂₅Ga₀.₇₅N under Si₃N₄. In HSE06's charge 0 the defect's rebonding has left Si224 short of a bond, about 4 Å away and 2.4 Å into the amorphous Si₃N₄ from interface 2, the N face, (000-1), of Al₀.₂₅Ga₀.₇₅N under Si₃N₄. In charge 0 an unpaired electron is centred there. A carrier on such an atom counts as staying at the defect, but the place given and the model of the images don't follow it there. In HSE06's charge −1 one of the stack's own H atoms has left its bond (N6–H164), which makes another defect. Its energy and levels include that reaction.", "In HSE06 the valence band of amorphous Si₃N₄ reaches into the gap of Al₀.₂₅Ga₀.₇₅N, to 0.69 eV, so a level or a Fermi level under that lies in that band.", "Bare: A level within about 1 eV of an edge of amorphous Si₃N₄ may be that of a carrier which the glass traps by itself, beside the defect.", "With the passivant: No other charge was run, as no form had an orbital at the defect that could take one in that range. This cell can't show a shallow level.", "The interstitial H that some binding energies count from isn't at the named place in every charge. In HSE06 its charge −1 lies 3.3 Å into the amorphous Si₃N₄."], "conventions": "Edges, levels and orbitals count from each functional's own valence edge of Al₀.₂₅Ga₀.₇₅N, where that layer comes nearest to the bare defect, though a lone interstitial inside that layer counts from the edge at its own place. A built-in field makes that edge vary with depth, which moves any energy that changes the charge. A binding energy is what it takes to remove the passivant, and a reaction energy is negative where passivation gives energy off. An energy at an edge or at mid-gap has the Fermi level there in Al₀.₂₅Ga₀.₇₅N, and each defect in its lowest held charge. Atoms keep their numbers in the clean stack, added ones follow those, and z runs across the layers. Each near atom is at its periodic image nearest the defect, so a bond may cross the cell's edge. An IAO charge is an atom's charge in our DFT code's intrinsic atomic orbitals.", "band_edges_eV": {"HSE06": {"Al₀.₂₅Ga₀.₇₅N": {"valence": 0.0, "conduction": 3.72}, "amorphous Si₃N₄": {"valence": 0.69, "conduction": 5.14}}, "HISS": {"Al₀.₂₅Ga₀.₇₅N": {"valence": 0.0, "conduction": 4.6}, "amorphous Si₃N₄": {"valence": 0.63, "conduction": 5.91}}, "TASK": {"Al₀.₂₅Ga₀.₇₅N": {"valence": 0.0, "conduction": 3.68}, "amorphous Si₃N₄": {"valence": 0.79, "conduction": 5.3}}, "r²SCAN": {"Al₀.₂₅Ga₀.₇₅N": {"valence": 0.0, "conduction": 2.9}, "amorphous Si₃N₄": {"valence": 0.75, "conduction": 4.31}}, "G₀W₀ from HSE06, in the bulk crystal, on HSE06's scale, with no like correction to the defect's levels": {"known_error": "G₀W₀'s edges aren't shown to be better than the hybrids'. It has no vertex terms or vibrations, its gap of Si is 1.41 eV, or 26% over the 1.12 measured at room temperature, and a start from r²SCAN made seven crystals' gaps 6 to 15% narrower.", "Al₀.₂₅Ga₀.₇₅N": {"valence": -0.83, "conduction": 3.66}}}, "binding_energy_eV": {"against a free H atom": {"with both in charge 0": {"HSE06": 4.0, "HISS": 4.1, "r²SCAN": 4.02}, "at the valence edge": {"HSE06": 2.15, "HISS": 1.89, "r²SCAN": 2.81}, "at mid-gap": {"HSE06": 4.0, "HISS": 4.1, "r²SCAN": 4.02}, "at the conduction edge": {"HSE06": 3.45, "HISS": 3.25, "r²SCAN": 3.77}}, "against interstitial H, as found at one place 5.7 Å into the amorphous Si₃N₄": {"at the valence edge, where HSE06 gives that the charge +1": {"HSE06": -2.43, "r²SCAN": -1.28}, "at mid-gap, where HSE06 gives that the charge +1": {"HSE06": 1.27, "r²SCAN": 1.39}, "at the conduction edge, where HSE06 gives that the charge −1": {"HSE06": 0.46, "r²SCAN": 0.97}}}, "reaction_energy_at_mid-gap_eV": {"exchanging atoms with H₂ molecules": {"HSE06": -1.73, "HISS": -1.83, "r²SCAN": -1.69}}, "effect on the gap of Al₀.₂₅Ga₀.₇₅N": {"bare, it has a deep level in the gap; with the passivant, it is neutral across the gap": ["HSE06", "HISS", "r²SCAN"]}, "lowest_held_charges_as_the_Fermi_level_rises_through_that_gap": {"bare": {"HSE06": ["+1", "0", "−1"], "HISS": ["+1", "0", "−1"], "TASK": ["+1", "0", "−1"], "r²SCAN": ["+1", "0", "−1"]}, "passivated": {"HSE06": ["0"], "HISS": ["0"], "r²SCAN": ["0"]}}, "charge_transition_levels_eV": {"bare": {"+1/0": {"HSE06": 1.84, "HISS": 2.2, "TASK": 1.45, "r²SCAN": 1.22}, "0/−1": {"HSE06": 3.17, "HISS": 3.76, "TASK": 3.02, "r²SCAN": 2.65}}, "passivated": "No deep level was found."}, "agreement_of_the_functionals": {"spread_of_the_binding_energy_at_mid-gap": "0.10 eV, or 2% of HSE06's binding energy", "all_give_the_reaction_with_the_elements_one_sign": true, "all_give_one_effect_on_the_gap": true}, "bare_at_mid-gap_in_HSE06": [{"charge": "0", "net_spin_moment_mu_B": 1, "atoms": [{"atom": "Si165", "bonds_angstrom": {"N287": 1.697, "N257": 1.716, "N252": 1.753}, "bond_angles_degrees": [98.0, 104.1, 116.1], "iao_charge": 1.09, "iao_charge_in_the_clean_stack": 1.24}], "largest_move_of_a_host_atom_angstrom": {"within 5 Å": 0.03, "beyond": 0.01}, "hirshfeld_spins": {"Si165": 0.57}, "hyperfine_couplings_MHz": [{"atom": "Si165", "isotope": "Si-29", "isotropic": -834.8, "principal_values": [-960.0, -772.9, -771.6]}, {"atom": "N252", "isotope": "N-14", "isotropic": 27.4, "principal_values": [23.9, 24.1, 34.4]}, {"atom": "N287", "isotope": "N-14", "isotropic": 18.1, "principal_values": [15.3, 15.7, 23.3]}, {"atom": "N257", "isotope": "N-14", "isotropic": 12.1, "principal_values": [8.6, 8.9, 18.7]}], "localised_orbitals": [{"eV": 1.22, "spin": "up", "filling": 1.0, "share_on_the_near_atoms": 0.83, "largest_shares": {"Si165": 0.46, "N257": 0.09, "N252": 0.08}}, {"eV": 3.98, "spin": "down", "filling": 0.0, "share_on_the_near_atoms": 0.84, "largest_shares": {"Si165": 0.48}}], "included_correction_for_periodic_images_eV": 0.0}], "passivated_in_HSE06": [{"charge": "0", "net_spin_moment_mu_B": 0, "atoms": [{"atom": "Si165", "bonds_angstrom": {"H166": 1.472, "N287": 1.689, "N257": 1.711, "N252": 1.744}, "bond_angles_degrees": [98.8, 104.5, 109.3, 112.4, 115.7, 115.9], "iao_charge": 1.24, "iao_charge_in_the_clean_stack": 1.24}, {"atom": "H166", "bonds_angstrom": {"Si165": 1.472}, "iao_charge": -0.13, "iao_charge_in_the_clean_stack": -0.13}], "distances_across_the_defect_angstrom": {"Si165–H166": 1.47}, "largest_move_of_a_host_atom_angstrom": {"within 5 Å": 0.0, "beyond": 0.0}, "included_correction_for_periodic_images_eV": 0.0, "near_atoms_angstrom": {"H166": [-0.56, 0.03, -0.48], "Si165": [0.56, -0.03, 0.48], "N287": [2.03, 0.41, -0.23], "N252": [0.13, 0.84, 1.93], "N257": [0.99, -1.59, 1.03], "Si212": [-0.87, 2.1, 1.39], "H170": [1.67, -0.92, -1.97], "N247": [-0.29, 2.75, -0.17], "Si189": [-0.27, -1.97, 2.12], "N273": [-1.95, -1.11, 1.85], "Si202": [-0.34, 2.57, -1.88], "Si225": [2.43, 1.56, -1.43], "N284": [-1.69, 1.63, -2.42], "N239": [-3.32, 0.68, -0.22], "Si233": [3.2, 0.49, 1.05], "Si210": [2.69, -2.13, 0.73], "N260": [2.53, 1.75, 1.99], "Si230": [1.32, 1.35, 3.14], "N236": [-2.67, -1.19, -2.23]}}], "hydrogen's_vibrations_in_r²SCAN": {"charge": "0", "stretches_with_only_that_bond's_atoms_moving_per_cm": [{"bond": "Si165–H166", "length_angstrom": 1.471, "with_H": {"harmonic": 2287, "anharmonic_fundamental": 2225}, "with_D": {"harmonic": 1645, "anharmonic_fundamental": 1613}}], "harmonic_modes_of_its_H_with_all_other_atoms_held_per_cm": [840, 851, 2251], "their_zero_point_energy_eV": {"H": 0.244, "D": 0.173}}, "run_times": ["r²SCAN relaxation in our DFT code, 31 runs (291 to 293 atoms): 58 to 576 s each on 16 vCPUs (AMD EPYC, AMD EPYC 9755, Intel Xeon, Intel Xeon 6975P-C).", "search of the defect's forms with the learned potential PET-MAD, 4 runs (291 to 293 atoms): 394 to 636 s each on 16 vCPUs (AMD EPYC, Intel Xeon).", "r²SCAN single point with a search for lower states in our DFT code, 8 runs (291 to 293 atoms): 119 to 356 s each on 16 vCPUs (AMD EPYC, Intel Xeon, Intel Xeon 6975P-C).", "r²SCAN rough single points on the proposed forms in our DFT code, 6 runs (291 to 293 atoms): 45 to 374 s each on 16 vCPUs (AMD EPYC, Intel Xeon).", "HSE06 relaxation in our DFT code, 3 runs (292 to 293 atoms): 342 to 608 s each on 16 vCPUs (AMD EPYC, AMD EPYC 9755, Intel Xeon 6975P-C).", "HSE06 single point with a search for lower states in our DFT code, 4 runs (291 to 292 atoms): 37 to 47 s each on one H200.", "HSE06 relaxation in our DFT code, 4 runs (291 to 292 atoms): 17 to 26 s each on one H200.", "HISS single point with a search for lower states in our DFT code, 5 runs (291 to 292 atoms): 54 to 76 s each on one H200.", "TASK single point with a search for lower states in our DFT code, 4 runs (291 to 292 atoms): 134 to 199 s each on 16 vCPUs (AMD EPYC).", "relaxations with a learned potential, and not DFT, 11 runs (292 to 293 atoms): 7 to 20 s each on one shared H100.", "HSE06 single point with a search for lower states in our DFT code, 2 runs (292 to 293 atoms): 39 to 40 s each on one H100.", "r²SCAN displacements of hydrogen in our DFT code (292 atoms): 512 s on 16 vCPUs (AMD EPYC).", "HSE06 relaxation in our DFT code (293 atoms): 917 s on 32 vCPUs (Intel Xeon).", "HSE06 single point with a search for lower states in our DFT code, 3 runs (293 atoms): 617 to 1,173 s each on 32 vCPUs (AMD EPYC, AMD EPYC 9755, Intel Xeon).", "r²SCAN relaxation in our DFT code, 10 runs (292 to 293 atoms): 12 to 26 s each on one H100.", "r²SCAN single point with a search for lower states in our DFT code, 3 runs (293 atoms): 14 to 20 s each on one H100.", "HSE06 relaxation in our DFT code, 3 runs (293 atoms): 18 to 31 s each on one H100."]}